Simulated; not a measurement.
{"formula": "Ag3In", "space_group": "Pmmn", "property": "plasma frequency and Fermi velocity", "method": {"name": "r²SCAN", "program": "The DFT code and BoltzTraP2 26.3.1", "known_error": "In our tests on 28 metals, its plasma frequencies missed the measured ones by 13% in the median and were mostly too high, most of all in the magnets Fe and FeSn, at 1.7 and 2.6 times the measured."}, "notes": ["BoltzTraP2 interpolated the bands from 588 irreducible k-points. The sums over the Fermi surface are at 300 K, without spin–orbit coupling. The plasma frequency is Drude's, unscreened. All electrons are taken to have one mean free path λ, which isn't calculated. Correlations that make electrons heavier are left out."], "structure": {"origin_choice": 2, "cell": {"a": 4.81, "b": 5.97, "c": 5.107}, "sites": [["Ag", "2a", 0.25, 0.25, 0.1719], ["Ag", "4e", 0.25, 0.0006, 0.6668], ["In", "2b", 0.25, 0.75, 0.1704]], "relaxed_in": "r²SCAN", "starting_structure": "a calculated one from the Alexandria database"}, "values": {"plasma_frequency_eV": 7.83, "rms_fermi_velocity_1e5_m_per_s": 11.9, "resistivity_times_mean_free_path_1e-16_ohm_m2": 10.1, "lowest_plasma_frequency_eV": 7.47, "highest_plasma_frequency_eV": 8.32, "resistivity_times_mean_free_path_along_best_axis_1e-16_ohm_m2": 9.24, "resistivity_times_mean_free_path_along_worst_axis_1e-16_ohm_m2": 10.7}, "ground_state": {"method": "r²SCAN", "program": "dft", "energy_above_hull_meV_per_atom": 0, "magnetic_order": "none"}, "notes_on_the_results": {"notes": ["The plasma frequency is 8.32 eV along a, 7.69 along c and 7.47 along b, with a root mean square of 7.83. On their own k-mesh, these sums have 0.30 states per eV and atom at the Fermi level.", "The resistivity times λ is 9.24 × 10⁻¹⁶ Ω m² along a, 10.3 along c and 10.7 along b, with a harmonic mean of 10.1."]}, "run_times": {"this_property": ["r²SCAN single point with band energies (8 atoms, 300 k-points, bands at 100 k-points): 16 s on 4 vCPUs (AMD EPYC).", "r²SCAN single point with band energies, 4 runs (8 atoms, 300 k-points): from 8 s (bands at 250 k-points) to 16 s (bands at 320 k-points) on 16 vCPUs (AMD EPYC), summing to 54 s.", "BoltzTraP2, band interpolation and Boltzmann transport, 3 runs (8 atoms, 6 bands): from 11 s (100 irreducible k-points) to 14 s (588 irreducible k-points) on 4 vCPUs (Intel Xeon), summing to 36 s.", "Together these used 18 vCPU-minutes."]}}